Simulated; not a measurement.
{"material": "Ge/Si₀.₄₀₆₂₅Ge₀.₅₉₃₇₅ on Si₀.₂₅Ge₀.₇₅(001)", "family": "junctions of silicon, germanium and tin", "design": {"substrate": "Si0.25Ge0.75", "face": "001", "first": "Ge", "second": "Si0.40625Ge0.59375"}, "junction": "Ge/Si₀.₄₀₆₂₅Ge₀.₅₉₃₇₅ on Si₀.₂₅Ge₀.₇₅(001)", "substrate": "Si0.25Ge0.75", "face": "001", "method": "VASP. Each layer is strained to the substrate's lattice and relaxed in r²SCAN+rVV10. Its band edges are HSE06's, plus the shift that spin–orbit coupling gives the valence edge in r²SCAN. A superlattice of the two, relaxed in r²SCAN, lines them up. An alloy's conduction edge is the centre of its lowest unfolded valley. Its valence edge comes from the centre of its cell's three top levels, split again by the standard three-band formula, with its parents' calculated splitting under this strain and the cell's own strength of spin–orbit coupling.", "check_against_measurements": {"summary": "Against 19 measured junctions on (001), the barrier for holes missed by 0.10 eV on average, which passed narrowly. Most were measured by only one laboratory each, 17 have pure silicon as one side, and only three differ in tin, by up to 10%. The four barriers for electrons all join silicon to alloys with at most 35% germanium, so those in germanium-rich or tin alloys are unchecked, as are junctions of germanium with its tin alloys, the (110) face and the gaps.", "properties": {"barrier for holes": {"bar": "met", "least_change_taken_as_resolved": "0.2 eV"}, "barrier for electrons": {"bar": "missed, with only four measured junctions against the six needed, though those were 0.05 eV off on average", "least_change_taken_as_resolved": "0.2 eV"}}}, "limits": "The atoms are at rest and the interfaces abrupt. Each layer is taken as coherent and uniform, whether or not it could be grown so. This method's gaps are mostly too small, by up to about 0.3 eV in cubic III–V compounds, 0.5 in cubic II–VI ones and 0.9 in ZnO, so it can close a narrow gap that is really open. Against the centre of the top levels in cells of 256 atoms, in r²SCAN without spin–orbit coupling, an alloy's valence edge was mostly within 0.04 eV, but up to 0.12 too low in alloys of very unlike anions, whose highest, partly localised level lay up to 0.18 above it. The small cell also mixes the valleys, so the conduction edge can lie 0.3 eV above the cell's lowest level, and is then uncertain by about 0.1.", "definition": "A barrier is the step in energy that a carrier meets in passing from the first layer into the second, as the mean of the superlattice's two interfaces. For electrons it is the second layer's conduction edge less the first's, and for holes the first layer's valence edge less the second's.", "barriers_eV": {"HSE06": {"electrons": -0.201, "holes": 0.304}, "HSE06 with spin–orbit coupling": {"electrons": -0.201, "holes": 0.356}}, "alignment_as_calculated": "of type II, with electrons in the second layer and holes in the first, whose edges lie 0.50 eV apart", "first_layer": {"material": "Ge", "cell": "four atoms", "unstrained_a_by_Vegards_law_A": 5.65, "mean_strain_in_plane_percent": -0.96, "strain_along_growth_axis_percent": 0.76, "mean_tensile_stress_in_plane_GPa": -1.5, "mean_bond_lengths_A": {"Ge–Ge": 2.437}, "band_gap_eV": {"HSE06": 0.8, "HSE06 with spin–orbit coupling": 0.704}, "HSE06_valleys_above_conduction_edge_eV": {"L": [0.0, 0.0, 0.0, 0.0], "Δ": [0.13, 0.13, 0.3], "Γ": [0.17], "X": [0.34, 0.34, 0.48]}, "r2SCAN_splitting_of_top_two_valence_bands_eV": 0.078, "structure_before_relaxing": {"cell_A": [[3.957, 0.0, 0.0], [0.0, 3.957, 0.0], [0.0, 0.0, 5.701]], "symbols": ["Ge", "Ge", "Ge", "Ge"], "positions_A": [[0.0, 0.0, 0.713], [1.978, 0.0, 2.138], [1.978, 1.978, 3.563], [0.0, 1.978, 4.989]]}, "structure_after_relaxing": {"cell_A": [[3.957, 0.0, 0.0], [0.0, 3.957, 0.0], [0.0, 0.0, 5.693]], "symbols": ["Ge", "Ge", "Ge", "Ge"], "positions_A": [[0.0, -0.0, 0.712], [1.978, 0.0, 2.135], [1.978, 1.978, 3.558], [-0.0, 1.978, 4.981]]}}, "second_layer": {"material": "Si0.40625Ge0.59375", "cell": "one special quasirandom structure of 32 atoms", "unstrained_a_by_Vegards_law_A": 5.561, "mean_strain_in_plane_percent": 0.63, "strain_along_growth_axis_percent": -0.69, "mean_tensile_stress_in_plane_GPa": 1.2, "mean_bond_lengths_A": {"Ge–Ge": 2.446, "Si–Ge": 2.403, "Si–Si": 2.372}, "band_gap_eV": {"HSE06": 0.904, "HSE06 with spin–orbit coupling": 0.86}, "HSE06_valleys_above_conduction_edge_eV": {"Δ": [0.15, 0.15, 0.0], "X": [0.28, 0.26, 0.12], "L": [0.35, 0.35, 0.36, 0.35], "Γ": [1.17]}, "splitting_of_top_two_valence_bands_from_its_parents_under_this_strain_eV": 0.061, "small_cells_own_highest_level_above_the_valence_edge_eV": -0.001, "structure_before_relaxing": {"cell_A": [[7.914, 0.0, 0.0], [0.0, 7.914, 0.0], [0.0, 0.0, 11.057]], "symbols": ["Si", "Si", "Ge", "Ge", "Ge", "Si", "Si", "Ge", "Ge", "Ge", "Ge", "Ge", "Ge", "Si", "Ge", "Ge", "Si", "Ge", "Si", "Ge", "Ge", "Si", "Ge", "Si", "Si", "Ge", "Ge", "Si", "Ge", "Ge", "Si", "Si"], "positions_A": [[0.0, 0.0, 0.691], [1.978, 0.0, 2.073], [1.978, 1.978, 3.455], [0.0, 1.978, 4.837], [0.0, 0.0, 6.219], [1.978, 0.0, 7.601], [1.978, 1.978, 8.983], [0.0, 1.978, 10.366], [0.0, 3.957, 0.691], [1.978, 3.957, 2.073], [1.978, 5.935, 3.455], [0.0, 5.935, 4.837], [0.0, 3.957, 6.219], [1.978, 3.957, 7.601], [1.978, 5.935, 8.983], [0.0, 5.935, 10.366], [3.957, 0.0, 0.691], [5.935, 0.0, 2.073], [5.935, 1.978, 3.455], [3.957, 1.978, 4.837], [3.957, 0.0, 6.219], [5.935, 0.0, 7.601], [5.935, 1.978, 8.983], [3.957, 1.978, 10.366], [3.957, 3.957, 0.691], [5.935, 3.957, 2.073], [5.935, 5.935, 3.455], [3.957, 5.935, 4.837], [3.957, 3.957, 6.219], [5.935, 3.957, 7.601], [5.935, 5.935, 8.983], [3.957, 5.935, 10.366]]}, "structure_after_relaxing": {"cell_A": [[7.914, 0.0, 0.0], [0.0, 7.914, 0.0], [0.0, 0.0, 11.045]], "symbols": ["Si", "Si", "Ge", "Ge", "Ge", "Si", "Si", "Ge", "Ge", "Ge", "Ge", "Ge", "Ge", "Si", "Ge", "Ge", "Si", "Ge", "Si", "Ge", "Ge", "Si", "Ge", "Si", "Si", "Ge", "Ge", "Si", "Ge", "Ge", "Si", "Si"], "positions_A": [[0.025, -0.0, 0.704], [1.99, -0.007, 2.016], [1.986, 1.945, 3.412], [-0.023, 1.969, 4.816], [-0.004, 0.004, 6.277], [1.995, 0.024, 7.62], [2.015, 1.974, 8.964], [0.035, 1.944, 10.342], [-0.005, 3.957, 0.678], [2.015, 3.966, 2.038], [2.013, 5.972, 3.434], [0.014, 5.944, 4.842], [0.027, 3.951, 6.246], [1.991, 3.932, 7.624], [2.008, 5.939, 8.968], [-0.023, 5.97, 10.348], [3.932, 0.004, 0.658], [5.925, 0.026, 2.038], [5.927, 1.973, 3.439], [3.98, 1.965, 4.821], [3.96, -0.025, 6.24], [5.918, -0.028, 7.627], [5.901, 1.945, 8.992], [3.925, 1.972, 10.364], [3.96, 3.954, 0.633], [5.896, 3.93, 2.061], [5.904, 5.94, 3.464], [3.946, 5.947, 4.843], [3.93, 3.978, 6.21], [5.923, 3.987, 7.631], [5.905, 5.969, 8.998], [3.976, 5.944, 10.369]]}}, "superlattice_before_relaxing": {"cell_A": [[7.914, 0.0, 0.0], [0.0, 7.914, 0.0], [0.0, 0.0, 33.646]], "symbols": ["Ge", "Ge", "Ge", "Ge", "Ge", "Ge", "Ge", "Ge", "Ge", "Ge", "Ge", "Ge", "Ge", "Ge", "Ge", "Ge", "Ge", "Ge", "Ge", "Ge", "Ge", "Ge", "Ge", "Ge", "Ge", "Ge", "Ge", "Ge", "Ge", "Ge", "Ge", "Ge", "Ge", "Ge", "Ge", "Ge", "Ge", "Ge", "Ge", "Ge", "Ge", "Ge", "Ge", "Ge", "Ge", "Ge", "Ge", "Ge", "Si", "Si", "Ge", "Ge", "Ge", "Si", "Si", "Ge", "Ge", "Ge", "Ge", "Ge", "Ge", "Si", "Ge", "Ge", "Si", "Ge", "Si", "Ge", "Ge", "Si", "Ge", "Si", "Si", "Ge", "Ge", "Si", "Ge", "Ge", "Si", "Si", "Si", "Si", "Ge", "Ge", "Ge", "Ge", "Ge", "Ge", "Si", "Ge", "Si", "Ge", "Si", "Ge", "Ge", "Si"], "positions_A": [[0.0, 0.0, 0.712], [1.978, 0.0, 2.135], [1.978, 1.978, 3.558], [0.0, 1.978, 4.981], [0.0, 0.0, 6.404], [1.978, 0.0, 7.828], [1.978, 1.978, 9.251], [0.0, 1.978, 10.674], [0.0, 0.0, 12.097], [1.978, 0.0, 13.52], [1.978, 1.978, 14.944], [0.0, 1.978, 16.367], [0.0, 3.957, 0.712], [1.978, 3.957, 2.135], [1.978, 5.935, 3.558], [0.0, 5.935, 4.981], [0.0, 3.957, 6.404], [1.978, 3.957, 7.828], [1.978, 5.935, 9.251], [0.0, 5.935, 10.674], [0.0, 3.957, 12.097], [1.978, 3.957, 13.52], [1.978, 5.935, 14.944], [0.0, 5.935, 16.367], [3.957, 0.0, 0.712], [5.935, 0.0, 2.135], [5.935, 1.978, 3.558], [3.957, 1.978, 4.981], [3.957, 0.0, 6.404], [5.935, 0.0, 7.828], [5.935, 1.978, 9.251], [3.957, 1.978, 10.674], [3.957, 0.0, 12.097], [5.935, 0.0, 13.52], [5.935, 1.978, 14.944], [3.957, 1.978, 16.367], [3.957, 3.957, 0.712], [5.935, 3.957, 2.135], [5.935, 5.935, 3.558], [3.957, 5.935, 4.981], [3.957, 3.957, 6.404], [5.935, 3.957, 7.828], [5.935, 5.935, 9.251], [3.957, 5.935, 10.674], [3.957, 3.957, 12.097], [5.935, 3.957, 13.52], [5.935, 5.935, 14.944], [3.957, 5.935, 16.367], [0.025, 7.914, 17.782], [1.99, 7.907, 19.095], [1.986, 1.945, 20.49], [7.891, 1.969, 21.895], [7.91, 0.004, 23.356], [1.995, 0.024, 24.698], [2.015, 1.974, 26.042], [0.035, 1.944, 27.42], [7.909, 3.957, 17.756], [2.015, 3.966, 19.116], [2.013, 5.972, 20.513], [0.014, 5.944, 21.92], [0.027, 3.951, 23.325], [1.991, 3.932, 24.702], [2.008, 5.939, 26.047], [7.891, 5.97, 27.427], [3.932, 0.004, 17.737], [5.925, 0.026, 19.117], [5.927, 1.973, 20.518], [3.98, 1.965, 21.9], [3.96, 7.889, 23.319], [5.918, 7.886, 24.706], [5.901, 1.945, 26.071], [3.925, 1.972, 27.443], [3.96, 3.954, 17.711], [5.896, 3.93, 19.139], [5.904, 5.94, 20.542], [3.946, 5.947, 21.921], [3.93, 3.978, 23.289], [5.923, 3.987, 24.71], [5.905, 5.969, 26.076], [3.976, 5.944, 27.448], [0.025, 7.914, 28.827], [1.99, 7.907, 30.14], [1.986, 1.945, 31.535], [7.891, 1.969, 32.94], [7.909, 3.957, 28.801], [2.015, 3.966, 30.161], [2.013, 5.972, 31.558], [0.014, 5.944, 32.965], [3.932, 0.004, 28.782], [5.925, 0.026, 30.162], [5.927, 1.973, 31.563], [3.98, 1.965, 32.945], [3.96, 3.954, 28.756], [5.896, 3.93, 30.184], [5.904, 5.94, 31.587], [3.946, 5.947, 32.966]]}, "superlattice_after_relaxing": {"cell_A": [[7.914, 0.0, 0.0], [0.0, 7.914, 0.0], [0.0, 0.0, 33.646]], "symbols": ["Ge", "Ge", "Ge", "Ge", "Ge", "Ge", "Ge", "Ge", "Ge", "Ge", "Ge", "Ge", "Ge", "Ge", "Ge", "Ge", "Ge", "Ge", "Ge", "Ge", "Ge", "Ge", "Ge", "Ge", "Ge", "Ge", "Ge", "Ge", "Ge", "Ge", "Ge", "Ge", "Ge", "Ge", "Ge", "Ge", "Ge", "Ge", "Ge", "Ge", "Ge", "Ge", "Ge", "Ge", "Ge", "Ge", "Ge", "Ge", "Si", "Si", "Ge", "Ge", "Ge", "Si", "Si", "Ge", "Ge", "Ge", "Ge", "Ge", "Ge", "Si", "Ge", "Ge", "Si", "Ge", "Si", "Ge", "Ge", "Si", "Ge", "Si", "Si", "Ge", "Ge", "Si", "Ge", "Ge", "Si", "Si", "Si", "Si", "Ge", "Ge", "Ge", "Ge", "Ge", "Ge", "Si", "Ge", "Si", "Ge", "Si", "Ge", "Ge", "Si"], "positions_A": [[-0.004, 0.005, 0.72], [1.98, 0.002, 2.136], [1.981, 1.98, 3.558], [-0.0, 1.98, 4.979], [0.0, 0.001, 6.404], [1.978, 0.0, 7.829], [1.978, 1.979, 9.253], [-0.0, 1.979, 10.677], [0.001, -0.001, 12.098], [1.982, -0.001, 13.518], [1.98, 1.974, 14.941], [0.004, 1.949, 16.366], [0.002, 3.952, 0.711], [1.982, 3.955, 2.131], [1.978, 5.934, 3.556], [0.001, 5.934, 4.982], [0.001, 3.956, 6.405], [1.978, 3.957, 7.829], [1.978, 5.935, 9.252], [-0.0, 5.934, 10.676], [-0.001, 3.957, 12.103], [1.979, 3.958, 13.526], [1.982, 5.939, 14.947], [-0.002, 5.965, 16.364], [3.961, -0.021, 0.715], [5.934, -0.004, 2.144], [5.933, 1.981, 3.556], [3.957, 1.979, 4.983], [3.957, -0.0, 6.405], [5.936, -0.0, 7.828], [5.936, 1.979, 9.252], [3.957, 1.98, 10.675], [3.956, -0.0, 12.093], [5.932, 0.0, 13.515], [5.934, 1.968, 14.947], [3.954, 1.974, 16.377], [3.956, 3.978, 0.696], [5.932, 3.961, 2.13], [5.936, 5.933, 3.562], [3.956, 5.935, 4.982], [3.957, 3.957, 6.406], [5.936, 3.957, 7.828], [5.936, 5.935, 9.252], [3.958, 5.933, 10.674], [3.958, 3.957, 12.102], [5.935, 3.956, 13.531], [5.932, 5.945, 14.945], [3.959, 5.94, 16.385], [0.019, 7.912, 17.766], [1.982, 7.912, 19.087], [1.983, 1.941, 20.493], [7.89, 1.968, 21.9], [7.91, 0.004, 23.36], [1.996, 0.025, 24.7], [2.015, 1.974, 26.041], [0.036, 1.944, 27.418], [7.908, 3.958, 17.75], [2.01, 3.961, 19.121], [2.01, 5.975, 20.509], [0.016, 5.944, 21.925], [0.028, 3.951, 23.329], [1.992, 3.931, 24.704], [2.009, 5.939, 26.046], [7.891, 5.972, 27.425], [3.938, 0.004, 17.757], [5.932, 0.02, 19.121], [5.931, 1.971, 20.518], [3.981, 1.964, 21.898], [3.959, 7.889, 23.319], [5.917, 7.885, 24.707], [5.9, 1.944, 26.07], [3.923, 1.971, 27.439], [3.961, 3.953, 17.738], [5.902, 3.935, 19.147], [5.906, 5.941, 20.551], [3.944, 5.947, 21.921], [3.928, 3.979, 23.288], [5.922, 3.988, 24.711], [5.904, 5.97, 26.076], [3.976, 5.945, 27.444], [0.027, 7.915, 28.826], [1.992, 7.905, 30.139], [1.99, 1.95, 31.525], [7.892, 1.974, 32.923], [7.909, 3.958, 28.798], [2.019, 3.969, 30.152], [2.02, 5.968, 31.559], [0.004, 5.94, 32.948], [3.93, 0.004, 28.776], [5.922, 0.028, 30.152], [5.923, 1.973, 31.554], [3.979, 1.968, 32.944], [3.96, 3.954, 28.747], [5.892, 3.929, 30.175], [5.897, 5.942, 31.572], [3.956, 5.946, 32.97]]}, "run_times": ["r²SCAN+rVV10 relaxation of a strained layer in VASP, 2 runs (4 to 32 atoms): 183 to 1,077 s each on 16 vCPUs (AMD EPYC, Intel Xeon).", "r²SCAN and HSE06 levels of a strained layer in VASP, 2 runs (4 to 32 atoms): 183 to 2,513 s each on 16 vCPUs (AMD EPYC, Intel Xeon).", "r²SCAN levels of a strained layer, without and with spin–orbit coupling, in VASP, 2 runs (4 to 32 atoms): 90 to 835 s each on 16 vCPUs (AMD EPYC).", "r²SCAN relaxation of the superlattice in VASP (96 atoms): 673 s on 60 vCPUs (Intel Xeon)."]}